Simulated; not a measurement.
{"formula": "Ca3GaO", "space_group": "Pm-3m", "property": "plasma frequency and Fermi velocity", "method": {"name": "r²SCAN", "program": "The DFT code and BoltzTraP2 26.3.1", "known_error": "In our tests on 28 metals, its plasma frequencies missed the measured ones by 13% in the median and were mostly too high, most of all in the magnets Fe and FeSn, at 1.7 and 2.6 times the measured."}, "notes": ["BoltzTraP2 interpolated the bands from 840 irreducible k-points. The sums over the Fermi surface are at 300 K, without spin–orbit coupling, averaged over magnetic domains. The plasma frequency is Drude's, unscreened. All electrons are taken to have one mean free path λ, which isn't calculated. Correlations that make electrons heavier are left out.", "These are the figures of the magnetic order that is given, and can change much with that order.", "The remaining notes are on the crystal's structure and ground state.", "r²SCAN can give a metal moments that are too large, or that the real one lacks, and can choose the wrong order."], "caution": "Some of these results are doubtful; see the notes after them.", "values": {"plasma_frequency_eV": 2.66, "rms_fermi_velocity_1e5_m_per_s": 4.53, "resistivity_times_mean_free_path_1e-16_ohm_m2": 34.1}, "structure": {"cell": {"a": 4.772}, "sites": [["Ca", "3c", 0, 0.5, 0.5], ["Ga", "1a", 0, 0, 0], ["O", "1b", 0.5, 0.5, 0.5]], "relaxed_in": "r²SCAN", "starting_structure": "a calculated one, made by putting other elements into a structure from the Materials Project or the Crystallography Open Database and relaxing it with the learned potential PET-OMat"}, "ground_state": {"method": "r²SCAN", "program": "dft", "energy_above_hull_meV_per_atom": 14, "magnetic_order": "antiferromagnetic"}, "notes_on_the_results": {"notes": ["A plasma frequency under 0.2 eV may be mostly the k-mesh's noise.", "The remaining notes are on the crystal's structure and ground state.", "In its magnetic order, a distortion strains the crystal by up to 1.7%, which is averaged out in the structure that is given."]}, "run_times": {"this_property": ["r²SCAN single point with band energies, 10 runs (20 atoms, 256 k-points, spin-polarised): from 42 s (bands at 63 k-points) to 1.7 min (bands at 320 k-points) on 16 vCPUs (AMD EPYC), summing to 12 min.", "BoltzTraP2, band interpolation and Boltzmann transport, 5 runs (20 atoms, 20 bands): from 5 s (30 irreducible k-points) to 12 s (840 irreducible k-points) on 4 vCPUs, summing to 37 s.", "Together these used 3.2 vCPU-hours."]}}